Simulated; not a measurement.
{"material": "amorphous SiO₂/largely crystalline HfO₂ with an oxide layer of 50% Ga and 50% Sr", "family": "dipole layers between amorphous silica and largely crystalline hafnia", "design": {"dopant": "Sr", "codopant": "Ga", "share": 50}, "added_cations_1e14_per_cm2": {"Ga": 3.63, "Sr": 3.63}, "method": "Learned potentials made this structure. NEP89 quenched the two films, and PET-MAD relaxed them, and then, with every mass set to 25 u, melted the middle of the stack at 5000 K, held it at 3200 K for 4.5 ps, cooled it to 1400 K in 9 ps and then to 100 K, and relaxed it. r²SCAN at 500 eV (PAW, Γ point, dipole correction) then relaxed it for up to 12 steps, towards 0.12 eV/Å. Atoms tagged 0 stayed where the potentials put them, and those tagged 2 moved as one body. The undoped stacks' and crystalline oxides' values were calculated beforehand in the DFT code, with the same PAW files. A threshold shift is the vacuum step of a blank, which is the same stack with a layer of HfO₂, less this stack's.", "check_against_measurements": "This method missed its check: for six elements, differences between mean shifts were 0.32 V off, where 0.25 was allowed and predicting no change gives 0.44. That supports a large change's direction, and not its size. The other quantities are unchecked. No measured shift was compared for Ga. Measured with Sr alone, in other stacks: the most negative of five caps of unknown dose (Kirsch et al., Applied Physics Letters, 2008), whose shifts were 0.25 to 0.6 V in size (Sivasubramani et al., VLSI Symposium 2007).", "limits": "There is no silicon channel, gate metal or fixed charge, and the layer was put at the interface by hand. The potentials have no explicit long-range electrostatics. PET-MAD's energies favour large dipoles more than r²SCAN's do, so it probably exaggerates differences between layers. The slab's free faces can set its gap. The melt's height is fixed by an assumed volume for each oxide, which the added thickness mostly repeats.", "note": "This is one small glass. Its step scatters from glass to glass by 0.6 to 1.2 V, depending on the layer, so only the mean of many is a prediction. A state's shares are as the DFT code divides it among the atoms, and another division would give other shares.", "zero_of_the_shifts": "The blank only adds HfO₂ to HfO₂, which should shift nothing, yet its vacuum step lies 0.26 ± 0.05 V from that of the stack with no layer, for an unknown cause. So the zero of these shifts is unsure by about that much, and those from the blank were mostly more negative than the measured ones.", "threshold_shift_of_all_cells_V": {"mean": -0.615, "standard_error": 0.08, "cells": 128, "mean_from_the_stack_with_no_layer": -0.35}, "r2SCAN": {"vacuum_step_hafnia_less_silica_eV": 0.362, "slab_gap_eV": 3.865, "highest_filled_state_shares": {"O": 0.94, "Si": 0.0, "Hf": 0.06, "Sr": 0.0, "Ga": 0.0}, "lowest_empty_state_shares": {"O": 0.67, "Si": 0.18, "Hf": 0.03, "Sr": 0.06, "Ga": 0.05}, "threshold_shift_V": -0.816, "largest_force_left_eV_per_angstrom": 0.11, "dopants": {"Ga": {"effective_coordination_number": 4.4, "oxygen_bond_angstrom": 1.882, "share_of_its_oxygens_on_Si": 0.29, "share_of_its_oxygens_on_Hf": 0.76}, "Sr": {"effective_coordination_number": 4.66, "oxygen_bond_angstrom": 2.468, "share_of_its_oxygens_on_Si": 0.78, "share_of_its_oxygens_on_Hf": 0.39}}, "Si_O_Si_bridges": 40, "oxygens_on_one_Si": 16, "O_O_bonds": 0}, "structure_from_the_learned_potentials": {"cell_angstrom": [10.5, 10.5, 29.0], "elements": "O O Si Si Si O O O Si O O Si O O Si O Si O Si Si O O O O O Si O Si O O O O Si O Si Si O O Si O O O O Si O O O O O O Si O O Si O O O O O O Si O Si O Si Si O O O Si Si O O O O O O O Hf O O Hf O Hf O Hf Hf O Hf O Hf Hf O O Hf O O O Hf O O O O O O Hf O O Hf O O Hf O O Hf O Hf O Hf O Hf Hf Hf O Hf O Hf O O O Hf O O O O O O O O O Hf O O Hf Sr O Sr Sr O O Ga O O O O Sr O O O Ga Ga Ga", "tags": "111000111001100110111010000111100000001000100111101011110011111010111000221111211121221112211211222122211221112111112111122122111212121122111112111111111111111111", "positions_angstrom": [[6.556, 8.445, 9.001], [2.108, 9.203, 9.648], [0.762, 8.232, 9.746], [5.177, 0.056, 6.855], [10.236, 8.836, 7.24], [8.065, 0.122, 8.554], [1.548, 2.585, 12.274], [3.611, 0.67, 10.392], [6.743, 9.346, 12.058], [1.141, 4.42, 7.634], [4.697, 5.555, 5.674], [5.743, 5.405, 14.489], [7.395, 3.305, 11.815], [2.021, 5.082, 5.269], [1.091, 3.98, 6.068], [3.075, 0.538, 12.988], [0.092, 8.821, 16.179], [6.965, 6.523, 6.817], [0.327, 2.208, 11.198], [4.831, 4.922, 9.462], [1.143, 6.639, 9.232], [5.476, 10.496, 8.418], [8.07, 6.506, 9.34], [4.266, 1.364, 6.456], [8.49, 2.088, 6.825], [3.159, 6.142, 5.8], [2.283, 10.496, 5.484], [6.764, 10.025, 9.241], [7.092, 4.871, 15.179], [1.095, 1.063, 14.512], [5.425, 6.305, 10.061], [9.384, 10.019, 6.445], [2.674, 8.983, 5.998], [4.204, 9.258, 6.575], [2.622, 1.268, 6.468], [8.585, 3.684, 6.481], [8.774, 4.814, 7.662], [2.877, 6.382, 7.387], [2.229, 0.337, 9.542], [6.706, 0.15, 6.248], [2.934, 7.616, 5.116], [1.292, 8.655, 6.829], [5.159, 1.875, 12.244], [8.154, 0.487, 6.976], [1.854, 2.555, 5.889], [9.708, 9.958, 15.409], [3.191, 4.881, 9.464], [7.009, 10.359, 10.791], [5.125, 3.796, 10.566], [9.471, 7.399, 7.048], [5.824, 3.35, 11.941], [7.084, 4.106, 5.89], [10.206, 5.445, 15.774], [2.154, 1.792, 13.567], [9.692, 1.373, 12.062], [0.64, 5.894, 13.228], [10.009, 3.853, 5.635], [5.543, 4.683, 8.038], [7.015, 7.797, 11.497], [0.102, 8.031, 11.168], [6.75, 7.229, 10.001], [3.75, 0.128, 17.986], [4.257, 0.526, 11.873], [2.164, 1.002, 8.028], [0.758, 6.221, 14.789], [2.068, 5.464, 8.45], [9.666, 2.281, 16.297], [0.982, 0.992, 10.319], [5.128, 9.682, 12.206], [8.352, 6.4, 7.68], [6.032, 5.204, 6.564], [10.206, 9.215, 8.821], [9.347, 3.315, 22.239], [1.841, 10.175, 21.621], [10.076, 1.746, 20.335], [4.847, 2.703, 16.962], [1.328, 8.735, 19.308], [4.812, 6.102, 18.11], [3.284, 8.576, 22.069], [9.032, 9.046, 19.763], [7.725, 4.329, 20.35], [7.956, 8.56, 18.125], [9.926, 8.659, 23.884], [5.931, 3.56, 21.15], [1.872, 1.58, 23.546], [3.053, 1.539, 21.883], [7.667, 10.359, 15.335], [4.957, 5.635, 21.092], [8.914, 3.996, 15.559], [4.101, 3.357, 22.035], [8.658, 1.396, 22.035], [0.148, 10.185, 19.929], [7.553, 1.727, 14.464], [6.782, 4.731, 22.78], [5.994, 10.441, 20.927], [4.694, 5.082, 15.717], [9.738, 7.009, 21.998], [7.184, 7.722, 23.811], [5.909, 6.595, 22.859], [7.209, 8.419, 16.192], [9.852, 10.15, 21.744], [1.476, 3.531, 21.746], [1.953, 8.627, 23.699], [6.78, 2.127, 22.149], [5.179, 3.627, 19.217], [0.598, 6.902, 23.459], [1.695, 6.791, 21.761], [2.289, 1.754, 20.013], [5.594, 7.1, 19.786], [5.579, 6.958, 14.124], [1.864, 5.006, 23.768], [3.855, 1.997, 18.582], [2.082, 6.819, 17.755], [10.29, 0.583, 18.135], [0.829, 1.28, 16.535], [3.014, 2.887, 14.308], [8.691, 5.219, 22.0], [7.682, 3.759, 17.552], [0.976, 3.276, 19.677], [7.772, 9.593, 13.251], [1.31, 6.663, 19.602], [2.995, 5.152, 22.06], [0.484, 3.364, 23.44], [6.255, 9.02, 19.308], [8.354, 8.518, 22.406], [9.868, 1.398, 23.727], [2.95, 8.852, 18.0], [10.111, 5.686, 19.818], [7.585, 1.081, 19.968], [7.351, 10.312, 22.403], [5.751, 4.39, 17.473], [9.888, 5.189, 23.78], [3.596, 7.976, 19.884], [5.368, 8.367, 21.622], [7.343, 6.919, 21.325], [5.662, 10.103, 15.002], [3.914, 6.742, 23.121], [4.279, 10.5, 22.307], [7.767, 0.298, 17.316], [1.923, 2.531, 17.71], [8.65, 1.81, 18.444], [4.798, 1.43, 20.319], [2.309, 4.936, 19.922], [0.66, 10.248, 23.333], [10.358, 9.607, 12.954], [1.446, 9.645, 16.685], [2.711, 4.804, 12.89], [9.578, 5.512, 11.494], [9.341, 3.805, 13.684], [9.866, 3.564, 18.544], [3.42, 6.257, 16.572], [4.025, 8.046, 16.42], [2.308, 5.877, 15.133], [7.452, 6.567, 18.546], [9.783, 8.104, 17.337], [5.057, 1.844, 14.843], [10.416, 3.561, 10.53], [0.519, 7.847, 14.944], [5.354, 4.41, 13.166], [8.472, 2.364, 12.994], [5.529, 8.333, 15.396], [8.606, 5.034, 18.876]]}, "structure_after_r2SCAN": {"cell_angstrom": [10.5, 10.5, 29.0], "elements": "O O Si Si Si O O O Si O O Si O O Si O Si O Si Si O O O O O Si O Si O O O O Si O Si Si O O Si O O O O Si O O O O O O Si O O Si O O O O O O Si O Si O Si Si O O O Si Si O O O O O O O Hf O O Hf O Hf O Hf Hf O Hf O Hf Hf O O Hf O O O Hf O O O O O O Hf O O Hf O O Hf O O Hf O Hf O Hf O Hf Hf Hf O Hf O Hf O O O Hf O O O O O O O O O Hf O O Hf Sr O Sr Sr O O Ga O O O O Sr O O O Ga Ga Ga", "tags": "111000111001100110111010000111100000001000100111101011110011111010111000221111211121221112211211222122211221112111112111122122111212121122111112111111111111111111", "positions_angstrom": [[6.558, 8.44, 8.985], [2.089, 9.183, 9.632], [0.748, 8.209, 9.752], [5.177, 0.056, 6.855], [10.236, 8.836, 7.24], [8.065, 0.122, 8.554], [1.459, 2.462, 12.329], [3.569, 0.646, 10.38], [6.701, 9.301, 12.054], [1.141, 4.42, 7.634], [4.697, 5.555, 5.674], [5.637, 5.266, 14.532], [7.338, 3.21, 11.848], [2.021, 5.082, 5.269], [1.091, 3.98, 6.068], [3.015, 0.427, 12.972], [-0.029, 8.672, 16.227], [6.965, 6.523, 6.817], [0.251, 2.121, 11.232], [4.826, 4.896, 9.465], [1.147, 6.634, 9.214], [5.476, 10.496, 8.418], [8.057, 6.495, 9.329], [4.266, 1.364, 6.456], [8.49, 2.088, 6.825], [3.159, 6.142, 5.8], [2.283, 10.496, 5.484], [6.764, 10.019, 9.243], [6.96, 4.692, 15.234], [1.004, 0.844, 14.513], [5.416, 6.287, 10.042], [9.384, 10.019, 6.445], [2.674, 8.983, 5.998], [4.204, 9.258, 6.575], [2.622, 1.268, 6.468], [8.585, 3.684, 6.481], [8.774, 4.814, 7.662], [2.877, 6.382, 7.387], [2.189, 0.318, 9.539], [6.706, 0.15, 6.248], [2.934, 7.616, 5.116], [1.292, 8.655, 6.829], [5.077, 1.812, 12.237], [8.154, 0.487, 6.976], [1.854, 2.555, 5.889], [9.584, 9.808, 15.459], [3.192, 4.848, 9.435], [7.002, 10.322, 10.798], [5.131, 3.758, 10.549], [9.471, 7.399, 7.048], [5.766, 3.274, 11.947], [7.084, 4.106, 5.89], [10.052, 5.332, 15.824], [2.053, 1.626, 13.6], [9.618, 1.268, 12.076], [0.532, 5.766, 13.286], [10.009, 3.853, 5.635], [5.543, 4.683, 8.038], [6.985, 7.763, 11.482], [0.085, 7.988, 11.167], [6.733, 7.217, 9.982], [3.617, -0.021, 18.001], [4.195, 0.461, 11.861], [2.164, 1.002, 8.028], [0.623, 6.091, 14.853], [2.068, 5.464, 8.45], [9.586, 2.128, 16.27], [0.931, 0.962, 10.297], [5.084, 9.624, 12.163], [8.352, 6.4, 7.68], [6.032, 5.204, 6.564], [10.206, 9.215, 8.821], [9.221, 3.172, 22.257], [1.716, 10.033, 21.638], [9.934, 1.621, 20.337], [4.73, 2.535, 16.973], [1.205, 8.594, 19.349], [4.695, 5.946, 18.109], [3.158, 8.433, 22.087], [8.928, 8.905, 19.77], [7.596, 4.16, 20.362], [7.837, 8.397, 18.165], [9.8, 8.517, 23.902], [5.803, 3.416, 21.174], [1.746, 1.438, 23.563], [2.927, 1.397, 21.9], [7.558, 10.229, 15.376], [4.829, 5.497, 21.11], [8.805, 3.85, 15.626], [3.975, 3.215, 22.053], [8.533, 1.254, 22.053], [0.038, 10.057, 19.952], [7.448, 1.59, 14.476], [6.657, 4.589, 22.798], [5.861, 10.308, 20.961], [4.552, 4.918, 15.712], [9.612, 6.867, 22.016], [7.059, 7.58, 23.828], [5.783, 6.453, 22.877], [7.103, 8.289, 16.217], [9.726, 10.008, 21.762], [1.351, 3.389, 21.764], [1.827, 8.485, 23.717], [6.638, 1.963, 22.147], [5.046, 3.482, 19.229], [0.473, 6.759, 23.477], [1.57, 6.649, 21.778], [2.151, 1.627, 20.033], [5.47, 6.957, 19.817], [5.505, 6.817, 14.162], [1.739, 4.864, 23.786], [3.721, 1.842, 18.596], [1.956, 6.682, 17.8], [10.189, 0.455, 18.153], [0.728, 1.125, 16.562], [2.882, 2.706, 14.402], [8.566, 5.077, 22.018], [7.549, 3.57, 17.572], [0.847, 3.158, 19.694], [7.711, 9.513, 13.264], [1.153, 6.524, 19.642], [2.87, 5.01, 22.078], [0.358, 3.221, 23.458], [6.137, 8.865, 19.324], [8.229, 8.376, 22.423], [9.742, 1.256, 23.745], [2.824, 8.698, 18.036], [9.978, 5.49, 19.9], [7.46, 0.921, 19.984], [7.226, 10.17, 22.421], [5.623, 4.22, 17.491], [9.762, 5.047, 23.798], [3.477, 7.831, 19.909], [5.243, 8.225, 21.64], [7.212, 6.779, 21.34], [5.558, 9.966, 15.008], [3.788, 6.6, 23.138], [4.154, 10.357, 22.325], [7.658, 0.178, 17.336], [1.802, 2.39, 17.723], [8.524, 1.669, 18.48], [4.652, 1.278, 20.332], [2.17, 4.808, 19.932], [0.534, 10.106, 23.351], [10.276, 9.487, 13.018], [1.325, 9.488, 16.721], [2.619, 4.666, 13.058], [9.469, 5.391, 11.581], [9.236, 3.688, 13.745], [9.756, 3.434, 18.516], [3.312, 6.109, 16.641], [3.904, 7.905, 16.442], [2.156, 5.721, 15.231], [7.338, 6.404, 18.574], [9.669, 7.934, 17.374], [4.967, 1.719, 14.85], [10.34, 3.487, 10.584], [0.398, 7.715, 14.978], [5.266, 4.296, 13.178], [8.396, 2.242, 13.032], [5.414, 8.201, 15.43], [8.484, 4.868, 18.9]]}, "run_times": ["melt and quench of 2 cells with the learned potential PET-MAD, 64 runs (162 atoms): 2,303 to 5,479 s each on 4 vCPUs (AMD EPYC, Intel Xeon).", "r²SCAN relaxation, 128 runs (162 atoms): 106 to 926 s each on 16 vCPUs (AMD EPYC, Intel Xeon).", "HSE06 single point, 4 runs (162 atoms): 407 to 569 s each on 16 vCPUs (AMD EPYC)."]}